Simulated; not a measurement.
{"formula": "RbCeTe2", "space_group": "R-3m", "property": "refractive index and optical absorption", "method": {"name": "r²SCAN+rVV10 by independent particles, moved to HSE06's gap, without excitons, local fields, phonons or spin–orbit coupling", "program": "dft", "known_error": "We have no test on magnets, and in our tests on 54 other crystals with direct gaps over 1.2 eV, it missed the refractive index measured below the gap by 3% on average."}, "notes": ["Spin–orbit coupling, which is left out, splits a partly filled f shell, and may change the gap and this spectrum markedly.", "The onsets share the error of HSE06's gap. We have no test on such magnets, and in our tests on 44 magnetic insulators of 3d metals HSE06 missed the measured gap by 0.7 eV on average.", "The remaining notes are on the crystal's structure and ground state.", "r²SCAN leaves the 4f electron of trivalent Ce at the Fermi level, which can make an insulator a metal. A partly filled 4f shell has several states in r²SCAN, and a calculation can end in one that is up to 0.1 eV per atom above the lowest.", "r²SCAN+rVV10 can choose the wrong magnetic order, or give one to a crystal that really has none."], "caution": "Some of these results are doubtful; see the notes after them.", "structure": {"cell": {"a": 4.672, "c": 25.226}, "sites": [["Rb", "3a", 0, 0, 0], ["Ce", "3b", 0, 0, 0.5], ["Te", "6c", 0, 0, 0.236]], "relaxed_in": "r²SCAN+rVV10", "starting_structure": "a measured one from the Crystallography Open Database"}, "values": {"refractive_index_at_long_wavelengths": 2.26, "electronic_permittivity": 5.09, "refractive_index_at_589_nm": 2.39, "refractive_index_at_589_nm_by_polarisation": {"across c": 2.45, "along c": 2.28}, "birefringence_at_long_wavelengths": 0.124, "birefringence_at_589_nm": 0.169, "abbe_number": null, "onset_of_direct_absorption_at_1_per_μm_eV": 3.18, "onset_above_band_gap_eV": 0.91, "onset_of_direct_absorption_at_10_per_μm_eV": 3.65, "direct_absorption_at_589_nm_per_μm": 0, "efficiency_of_an_ideal_solar_cell_0.5_μm_thick_by_direct_absorption_percent": 5.8}, "ground_state": {"method": "r²SCAN+rVV10", "program": "dft", "energy_above_hull_meV_per_atom": 0, "magnetic_order": "antiferromagnetic"}, "notes_on_the_results": {"notes": ["Every transition is moved up by 1.39 eV, which makes the least direct gap 2.39 eV, as in HSE06. The band gap in HSE06 is 2.27 eV, and without phonons nothing is absorbed between the two.", "The transition across r²SCAN+rVV10's least direct gap is forbidden or nearly so: its Kane energy 2|p|²/m is under 0.01 eV. No transition at that point up to 3.0 eV higher has a mean Kane energy of 1 eV.", "Direct absorption that is under 1 per μm, but can still matter in a thick piece, begins at the least direct gap of 2.39 eV.", "Some polarisation reaches 1 per μm at 2.44 eV, but from 2.52 to 2.90 eV none does, and only at 3.54 eV do they all. By axis, it is first reached at 2.95 eV across c and 3.54 eV along c. In between, the strongest absorption falls back to 0.35 per μm, at 2.63 eV.", "Up to 9 eV, the mean ε₂, smoothed, has peaks of 8.8 at 4.4 eV and 8.6 at 6.9 eV.", "The mean index rises by 0.1071 from 656 to 486 nm, for an Abbe number of 13.0, which doesn't count, since the crystal absorbs at or near those wavelengths.", "Sunlight (AM1.5G) offers 9.4 mA/cm² above the band gap of 2.27 eV, of which a film 500 nm thick on a mirror, with no reflection at its front, absorbs 3.2 by direct transitions. With only the radiative loss of a perfect absorber with that gap, a film's efficiency would be 5.8%. That is as uncertain as the absorption near the edge.", "The shift exceeds the gap that it corrects, so the strength of the absorption near the edge is uncertain. Where that absorption is strong, the index is uncertain too, even at long wavelengths. In a magnet one shift for all transitions is crude, and those within an ion's own shell, which colour many such crystals, are missing. If p, d or f levels of Te form a band edge, spin–orbit coupling mixes them, which can brighten a weak or forbidden transition, though not one that parity forbids, and can shrink the spread between polarisations. r²SCAN+rVV10 misplaces the f levels of Ce, so the transitions from or to them are unreliable.", "The order of its spins splits polarisations that the given structure makes alike, so the spread of the onsets is unsure, and the birefringence may owe something to that order.", "A weaker band lies below the main absorption, and the onset at 1 per μm may be either's.", "The remaining notes are on the crystal's structure and ground state.", "Beside the open 4f shell of trivalent Ce, the gap in r²SCAN+rVV10 usually opens at the 4f levels, and one of this size was typically a third of HSE06's in our tests."]}, "run_times": {"this_property": ["HSE06 single point with band energies (8 atoms, 30 k-points, bands at 5 k-points, spin-polarised): 4.6 min on 16 vCPUs (AMD EPYC).", "r²SCAN+rVV10 single point with independent-particle optics, 2 runs (8 atoms, 128 k-points, spin-polarised): 47 s (1 k-point for the optics, 39 empty bands) and 6.4 min (78 empty bands) on 16 vCPUs (AMD EPYC).", "Together these used 3.1 vCPU-hours."]}}